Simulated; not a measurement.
{"formula": "MgNi3As2", "space_group": "C2/m", "property": "plasma frequency and Fermi velocity", "method": {"name": "r²SCAN", "program": "The DFT code and BoltzTraP2 26.3.1", "known_error": "In our tests on 28 metals, its plasma frequencies missed the measured ones by 13% in the median and were mostly too high, most of all in the magnets Fe and FeSn, at 1.7 and 2.6 times the measured."}, "notes": ["BoltzTraP2 interpolated the bands from 2799 irreducible k-points. The sums over the Fermi surface are at 300 K, without spin–orbit coupling. The plasma frequency is Drude's, unscreened. All electrons are taken to have one mean free path λ, which isn't calculated. Correlations that make electrons heavier are left out."], "structure": {"cell": {"a": 14.656, "b": 3.812, "c": 6.274, "beta": 110.06}, "sites": [["Mg", "4i", 0.1185, 0, 0.1432], ["Ni", "4i", 0.0749, 0, 0.6807], ["Ni", "4i", 0.3101, 0, 0.0973], ["Ni", "4i", 0.3519, 0, 0.516], ["As", "4i", 0.2359, 0, 0.7052], ["As", "4i", 0.4892, 0, 0.2236]], "relaxed_in": "r²SCAN", "starting_structure": "a calculated one from the Alexandria database"}, "values": {"plasma_frequency_eV": 3.7, "rms_fermi_velocity_1e5_m_per_s": 3.6, "resistivity_times_mean_free_path_1e-16_ohm_m2": 14.5, "lowest_plasma_frequency_eV": 2.78, "highest_plasma_frequency_eV": 4.21, "resistivity_times_mean_free_path_along_best_axis_1e-16_ohm_m2": 12.1, "resistivity_times_mean_free_path_along_worst_axis_1e-16_ohm_m2": 21.8}, "ground_state": {"method": "r²SCAN", "program": "dft", "energy_above_hull_meV_per_atom": 90, "magnetic_order": "none"}, "notes_on_the_results": {"notes": ["The plasma frequency is 4.21 eV at 5° from a, 3.94 along b and 2.78 at 5° from the normal to the ab plane, with a root mean square of 3.70. On their own k-mesh, these sums have 0.55 states per eV and atom at the Fermi level.", "The resistivity times λ is 12.1 × 10⁻¹⁶ Ω m² along b, 12.8 at 3° from a and 21.8 at 3° from the normal to the ab plane, with a harmonic mean of 14.5.", "The remaining notes are on the crystal's structure and ground state.", "Another structure of this formula, one from Alexandria in space group C2/m too but with its atoms arranged differently, lies 78 meV per atom below the crystal."]}, "run_times": {"this_property": ["r²SCAN single point with band energies, 9 runs (12 atoms, 300 k-points): from 15 s (bands at 320 k-points) to 82 s (bands at 947 k-points) on 16 vCPUs, summing to 6.3 min.", "BoltzTraP2, band interpolation and Boltzmann transport, 4 runs (12 atoms, 7 bands): from 3 s (128 irreducible k-points) to 38 s (2,799 irreducible k-points) on 4 vCPUs (AMD EPYC), summing to 52 s.", "Together these used 1.7 vCPU-hours."]}}